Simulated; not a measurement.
{"formula": "Zr6IrGe2", "space_group": "P-62m", "property": "Mössbauer parameters", "of": {"nucleus": "193Ir"}, "method": {"name": "r²SCAN", "program": "dft", "known_error": "These runs use's own PAW data, which differ from the ground state's."}, "notes": ["Spin–orbit coupling is left out, which can move the gradients at and beside Ir. In our tests it moved some heavy elements' by next to nothing, and Bi's in Bi₂Se₃ by over half."], "values": {"sites": {"Ir": {"isomer_shift_mm_per_s": 2.84, "quadrupole_splitting_mm_per_s": 5.95, "Vzz_1e21_V_per_m2": 38.6, "asymmetry": 0, "Vzz_axis": "along c"}}}, "structure": {"cell": {"a": 7.61, "c": 3.635}, "sites": [["Zr", "3f", 0.4113, 0, 0], ["Zr", "3g", 0.7423, 0, 0.5], ["Ir", "1a", 0, 0, 0], ["Ge", "2d", "1/3", "2/3", 0.5]], "relaxed_in": "r²SCAN", "starting_structure": "a guess, made by putting other elements into a known structure and scaling its cell"}, "ground_state": {"method": "r²SCAN", "program": "dft", "energy_above_hull_meV_per_atom": 63, "magnetic_order": "none"}, "notes_on_the_results": {"notes": ["The parameters are for atoms at rest. Velocities are for the γ ray of 73 keV. The splitting has the sign of eQVzz, for the ground level's tabulated quadrupole moment Q of +751 mb (Stone, IAEA, INDC(NDS)-0833, 2021).", "By Löwdin's projections in the DFT code, Ir's d orbitals hold 7.92 electrons, and dxy + dx²−y² − (dxz + dyz)/2 − dz² is +0.02, with z along the axis of Vzz. These counts move charge from anions to cations, so they compare only between sites with like neighbours, and to about 0.03 electron. A positive imbalance makes Vzz more positive, but uneven p orbitals, which aren't counted, often outweigh it.", "The isomer shift is against Ir metal, from the density at the nucleus by a straight line that is fitted to the measured shifts of 7 sites. So few sites make the known error itself unsure, and five of them are complex ions, which we calculated in salts of our own choice."]}, "run_times": {"this_property": ["r²SCAN single point with electric field gradients (9 atoms, 2,783 k-points): 4.4 min on 4 vCPUs (Intel Xeon).", "r²SCAN single point with electric field gradients on a coarser k-mesh as a check (9 atoms, 1,458 k-points): 65 s on 4 vCPUs (Intel Xeon).", "r²SCAN single point (9 atoms, 686 k-points): 31 s on 4 vCPUs (AMD EPYC).", "Together these used 24 vCPU-minutes."]}}